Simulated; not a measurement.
{"formula": "CrO3", "space_group": "Pmc2_1", "property": "electric field gradients and quadrupole couplings", "method": {"name": "r²SCAN+rVV10", "program": "dft", "known_error": "In our tests on 74 crystals, 83 quadrupole couplings of various elements lay typically 10% from the measured ones, and within 25% four times in five, though small ones can be far off."}, "notes": ["The gradients are for atoms at rest. Vzz is the tensor's principal value of largest size. A coupling is the size of eQVzz/h, for the isotope's tabulated quadrupole moment Q (Stone, IAEA, INDC(NDS)-0833, 2021). A site's number counts its element's sites in the structure's order.", "The remaining notes are on the crystal's structure and ground state.", "The gap in r²SCAN+rVV10 is typically 20 to 30% too narrow, by our tests."], "structure": {"cell": {"a": 3.069, "b": 6.475, "c": 5.414}, "sites": [["Cr", "2a", 0, 0.2296, 0], ["O", "2a", 0, 0.0048, 0.4245], ["O", "2a", 0, 0.3536, 0.7517], ["O", "2b", 0.5, 0.2834, 0.1447]], "relaxed_in": "r²SCAN+rVV10", "starting_structure": "a calculated one from the Alexandria database"}, "values": {"sites": {"Cr": {"Vzz_1e21_V_per_m2": 5.51, "asymmetry": 0.08, "isotope": "53Cr", "quadrupole_coupling_size_MHz": 20.0, "highest_NQR_line_MHz": 10.0}, "O1": {"Vzz_1e21_V_per_m2": -4.97, "asymmetry": 0.14, "Vzz_axis": "along c", "isotope": "17O", "quadrupole_coupling_size_MHz": 3.08, "highest_NQR_line_MHz": 0.919}, "O2": {"Vzz_1e21_V_per_m2": -4.75, "asymmetry": 0.34, "Vzz_axis": "at 69° to its shortest bond (to Cr)", "isotope": "17O", "quadrupole_coupling_size_MHz": 2.94, "highest_NQR_line_MHz": 0.863}, "O3": {"Vzz_1e21_V_per_m2": -7.52, "asymmetry": 0.38, "Vzz_axis": "at 90° to its shortest bond (to Cr)", "isotope": "17O", "quadrupole_coupling_size_MHz": 4.65, "highest_NQR_line_MHz": 1.36}}}, "ground_state": {"method": "r²SCAN+rVV10", "program": "dft", "energy_above_hull_meV_per_atom": 90, "magnetic_order": "none"}, "notes_on_the_results": {"notes": ["By Löwdin's projections, O1's p orbital along the axis of Vzz holds 1.58 electrons, and the two across it 1.45 each on average; O2's p orbital along the axis of Vzz holds 1.57 electrons, and the two across it 1.44 each on average; O3's p orbital along the axis of Vzz holds 1.69 electrons, and the two across it 1.53 each on average. These counts move charge from anions to cations, so they compare only between sites with like neighbours, and to about 0.03 electron. In our tests an imbalance of under 0.2 electron followed the gradient poorly.", "The remaining notes are on the crystal's structure and ground state.", "Another structure of this formula, one from the Materials Project in space group Ama2, lies 47 meV per atom below the crystal."]}, "run_times": {"this_property": ["r²SCAN+rVV10 single point with electric field gradients (8 atoms, 360 k-points): 15 s on 4 vCPUs (Intel Xeon).", "r²SCAN+rVV10 single point (8 atoms, 360 k-points): 37 s on 4 vCPUs (Intel Xeon).", "Together these used 3.5 vCPU-minutes."]}}